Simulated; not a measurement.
{"formula": "Hf2OsH2", "space_group": "I4/mmm", "property": "electric field gradients and quadrupole couplings", "method": {"name": "r²SCAN", "program": "dft", "known_error": "These runs use's own PAW data, which differ from the ground state's."}, "notes": ["The gradients are for atoms at rest. Vzz is the tensor's principal value of largest size. A coupling is the size of eQVzz/h, for the isotope's tabulated quadrupole moment Q (Stone, IAEA, INDC(NDS)-0833, 2021).", "Spin–orbit coupling is left out, which can move the gradients at and beside Hf and Os. In our tests it moved some heavy elements' by next to nothing, and Bi's in Bi₂Se₃ by over half.", "We haven't compared a gradient at Os with measurement, so the known error doesn't cover it.", "Our tests had no ²H."], "caution": "Some of these results are doubtful; see the notes after them.", "values": {"sites": {"Hf": {"Vzz_1e21_V_per_m2": 1.51, "asymmetry": 0.0, "isotope": "177Hf", "quadrupole_coupling_size_MHz": 123, "highest_NQR_line_MHz": 26.3}, "Os": {"Vzz_1e21_V_per_m2": -10.3, "asymmetry": 0.0, "Vzz_axis": "along c", "isotope": "189Os", "quadrupole_coupling_size_MHz": 215, "highest_NQR_line_MHz": 108}, "H": {"Vzz_1e21_V_per_m2": 0.14, "asymmetry": 0.0, "isotope": "2H", "quadrupole_coupling_size_MHz": 0.0097, "highest_NQR_line_MHz": 0.0073}}}, "structure": {"cell": {"a": 3.178, "c": 12.065}, "sites": [["Hf", "4e", 0, 0, 0.3618], ["Os", "2a", 0, 0, 0], ["H", "4d", 0, 0.5, 0.25]], "relaxed_in": "r²SCAN", "starting_structure": "a calculated one from the Alexandria database"}, "ground_state": {"method": "r²SCAN", "program": "dft", "energy_above_hull_meV_per_atom": 0, "magnetic_order": "none"}, "notes_on_the_results": {"notes": ["By Löwdin's projections in the DFT code, Os's d orbitals hold 6.99 electrons, and dxy + dx²−y² − (dxz + dyz)/2 − dz² is −0.07, with z along the axis of Vzz. These counts move charge from anions to cations, so they compare only between sites with like neighbours, and to about 0.03 electron. A positive imbalance makes Vzz more positive, but uneven p orbitals, which aren't counted, often outweigh it.", "At Hf and H, a coarser mesh of k-points may change the gradient by up to a quarter, or by 0.04 × 10²¹ V/m² where it is small."]}, "run_times": {"this_property": ["r²SCAN single point with electric field gradients (5 atoms, 6,561 k-points): 60 s on 4 vCPUs (Intel Xeon).", "r²SCAN single point with electric field gradients on a coarser k-mesh as a check (5 atoms, 3,087 k-points): 15 s on 4 vCPUs (Intel Xeon).", "r²SCAN single point (5 atoms, 1,600 k-points): 19 s on 4 vCPUs (Intel Xeon).", "Together these used 6.3 vCPU-minutes."]}}